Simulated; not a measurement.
{"formula": "C11H9ClN2O2", "space_group": "P-1", "property": "band gap under pressure", "method": {"name": "r²SCAN+rVV10, from cells of slightly less and more volume with the shape and atoms relaxed, at 0 K", "program": "dft", "known_error": "In our tests of r²SCAN on nine mostly stiff crystals without moments, the gap's dE/d ln V was on average 1.0 eV from the measured one and its dE/dP 7 meV per GPa, though a soft crystal's error per GPa can be many times that."}, "notes": ["Its molecules, chains or layers are only weakly bound to one another, so the modulus, and any slope per GPa, is rough.", "The remaining notes are on the crystal's structure and ground state.", "In a crystal of molecules, the gap in r²SCAN+rVV10 was typically 35 to 45% narrower than by G₀W₀ in our tests."], "caution": "Some of these results are doubtful; see the notes after them.", "values": {"gap_slope_with_pressure_meV_per_GPa": -45.9, "gap_slope_with_log_volume_eV": 0.53, "least_direct_gap_slope_with_log_volume_eV": 0.4, "hydrostatic_bulk_modulus_GPa": 11.7}, "structure": {"cell": {"a": 5.237, "b": 9.996, "c": 10.848, "alpha": 102.78, "beta": 104.35, "gamma": 105.02}, "sites": [["C", "2i", 0.0335, 0.0594, 0.2914], ["C", "2i", 0.0537, 0.4497, 0.6671], ["C", "2i", 0.0557, 0.692, 0.4183], ["C", "2i", 0.0586, 0.4932, 0.2278], ["C", "2i", 0.0674, 0.2645, 0.4783], ["C", "2i", 0.07, 0.1573, 0.8876], ["C", "2i", 0.1384, 0.0828, 0.7843], ["C", "2i", 0.1653, 0.9035, 0.0806], ["C", "2i", 0.2697, 0.1243, 0.2601], ["C", "2i", 0.2894, 0.7896, 0.4073], ["C", "2i", 0.3312, 0.0453, 0.1556], ["H", "2i", 0.1127, 0.5633, 0.8661], ["H", "2i", 0.1517, 0.4137, 0.2559], ["H", "2i", 0.2149, 0.9409, 0.5897], ["H", "2i", 0.2155, 0.5784, 0.2134], ["H", "2i", 0.2136, 0.8425, -0.001], ["H", "2i", 0.3222, 0.1336, 0.7614], ["H", "2i", 0.3168, 0.4896, 0.5794], ["H", "2i", 0.4044, 0.2337, 0.3164], ["H", "2i", 0.5155, 0.0966, 0.1327], ["O", "2i", 0.2708, 0.3556, 0.4686], ["O", "2i", 0.2674, 0.5442, 0.6573], ["N", "2i", 0.0485, 0.8738, 0.6041], ["N", "2i", 0.4834, 0.8723, 0.4011], ["Cl", "2i", 0.2932, 0.3328, 0.981]], "relaxed_in": "r²SCAN+rVV10", "starting_structure": "a measured one from the Crystallography Open Database"}, "ground_state": {"method": "r²SCAN+rVV10", "program": "dft", "energy_above_hull_meV_per_atom": 276, "band_gap_eV": 3.18, "magnetic_order": "none"}, "notes_on_the_results": {"notes": ["With 2% less and more volume (steps of 0.02 in ln V), and the shape and atoms relaxed, the pressure changes by +0.25 and −0.21 GPa, which is a bulk modulus of 11.7 GPa. Each 1% of volume changes a by 0.13%, b by 0.25% and c by 0.65%, and the angles too.", "The r²SCAN+rVV10 gap changes by −11 meV when squeezed and by +11 meV when stretched, so dE/d ln V is 0.53 eV and dE/dP is −45.9 meV per GPa.", "The least direct gap changes by −8 meV when squeezed and by +8 meV when stretched, so its dE/d ln V is 0.40 eV and its dE/dP is −34.0 meV per GPa.", "A slope of under 1 eV in the volume is within the method's error, so even its sign is unsure.", "The remaining notes are on the crystal's structure and ground state.", "Its volume ends 6% smaller than in the measured structure from which it began. The calculation leaves out thermal and zero-point expansion."]}, "run_times": {"this_property": ["r²SCAN+rVV10 relaxation in a fixed cell, 11 runs (50 atoms, 96 k-points): from 39 s (1 step) to 2.9 min (10 steps) on 16 vCPUs, summing to 17 min.", "r²SCAN+rVV10 single point with band energies, 3 runs (50 atoms, 24 k-points, bands at 42 k-points): 14 to 16 s each on 16 vCPUs (Intel Xeon), summing to 44 s.", "Together these used 4.8 vCPU-hours."]}}